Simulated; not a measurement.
{"formula": "Cu2GaAlTe4", "space_group": "I-4", "property": "point defect", "of": {"defect": "Cu vacancy", "site": ["Cu", "2c", 0, 0.5, 0.25]}, "method": {"name": "HSE06 supercell at one k-point, with the atoms held where r²SCAN+rVV10 left them after a search in PBEsol, and corrected for its size", "program": "VASP 6.6.1, with our DFT code for the band gap and the permittivities, and pydefect 0.10.1 for the correction", "known_error": "This sort of defect wasn't checked systematically, but donors' levels deeper than 0.1 eV were 0.3 eV from measured ones on average, and anion vacancies' 0.5 eV."}, "notes": ["Charges from +1 to −1 were calculated, in a supercell of 48 atoms whose images lie 11.2 Å apart. There, at one mean-value k-point, away from Γ, VASP relaxed seven defect structures with PBEsol, and then, with r²SCAN+rVV10, the best at each charge that the defect held. A relaxation stops, often at its first step in the second functional, once it is predicted to gain under 4 meV more in the first or 8 meV in the second, and that gain is counted. One that runs out of steps may have up to 50 meV left. The size correction (after Kumagai and Oba) uses a static permittivity of 11.4 to 12.0 by axis. Of two sites it is on the one that is lowest at a charge of −1, by 0.01 eV in PBEsol. Its other charges were started only there, and on another site its levels may differ.", "A shallow level's depth isn't the hybrid's own, since the model takes its mass and permittivity from the study in r²SCAN.", "The remaining notes are on the crystal's structure and ground state.", "r²SCAN+rVV10 puts Cu's and Ag's filled d levels too high, so such a compound's gap is typically 0.6 to 1.1 eV too narrow, and can close.", "With spin–orbit coupling a gap in r²SCAN+rVV10 is usually too narrow, so it needn't be nearer the real one than the gap without."], "caution": "Some of these results are doubtful; see the notes after them.", "values": {"host_band_gap_eV": 1.59, "stable_charges": [0, -1], "transition_levels": [{"charges": "0/-1", "above_valence_band_eV": 0.04, "below_conduction_band_eV": 1.55, "kind": "shallow acceptor"}]}, "structure": {"cell": {"a": 6.009, "c": 11.95}, "sites": [["Cu", "2a", 0, 0, 0], ["Cu", "2c", 0, 0.5, 0.25], ["Ga", "2b", 0, 0, 0.5], ["Al", "2d", 0, 0.5, 0.75], ["Te", "8g", 0.2395, 0.2497, 0.1253]], "relaxed_in": "r²SCAN+rVV10", "starting_structure": "a calculated one from the Open Quantum Materials Database"}, "ground_state": {"method": "r²SCAN+rVV10", "program": "our DFT code", "energy_above_hull_meV_per_atom": 1, "magnetic_order": "none"}, "notes_on_the_results": {"notes": ["VASP then ran HSE06 on two of the defect's structures and on the perfect cell, with the atoms held. Those are the states that were stable in r²SCAN or might become so, and the hybrid hasn't tested any other charge. The valence-band top is the perfect cell's highest level, moved by r²SCAN's step from its k-point to the true top, and the gap of 1.6 eV is HSE06's by our DFT code. These values leave out spin–orbit coupling, which narrows the ground state's gap by 0.16 eV.", "As the Fermi level rises through the gap, the defect's charge goes from 0 to −1. (0/−1) is shallow: no deeper state of its hole was found, and a hydrogen-like model with a calculated band mass of 0.38 free-electron masses binds it by roughly 0.038 eV. No positive state was found to be stable in the gap.", "Counting from the valence-band top, the study from r²SCAN+rVV10's energies, in the same gap, has (0/−1) shallow, about 0.038 eV from the valence-band top by a hydrogen-like model.", "At a charge of −1, its 4 nearest Te (at first 2.56 Å away) move about 0.15 Å inwards.", "In HSE06 some of the charge is in a band at a charge of 0, so that state is left out.", "These further numbers aren't settled. A state at a charge of 0 isn't counted, since some of the charge is in a band. If it is counted, then by HSE06's own states, at 0 and −1, (0/−1) lies 0.05 eV above the valence-band top. The energy of so spread a hole depends on the cell. At its one k-point, the perfect crystal's highest filled level lies 0.17 eV below the valence-band top, and the hole gains up to 0.10 eV by exchange with itself."]}, "run_times": {"this_property": ["Our DFT code, r²SCAN single point, 2 runs (8 atoms): 13 s (4×4×4 k-mesh) and 22 s (200 k-points) on 4 vCPUs.", "Our DFT code, r²SCAN single point with band energies, 3 runs (8 atoms): from 12 s (5×5×5 k-mesh, bands at 4 k-points) to 27 s (4×4×4 k-mesh, bands at 62 k-points) on 4 vCPUs (AMD EPYC), summing to 55 s.", "Our DFT code, HSE06 single point with band energies (8 atoms, 75 k-points, bands at 4 k-points): 96 s on 16 vCPUs (AMD EPYC).", "Our DFT code, r²SCAN DFPT Γ-point phonons, permittivity and Born charges with their ground state (8 atoms, 5×5×5 k-mesh, 8×8×8 k-mesh for the density and further k-points of its own for the field's response): 89 s on 16 vCPUs (AMD EPYC).", "pydefect, finite-size charge corrections, 7 runs: 2 to 3 s each on 4 vCPUs, summing to 15 s.", "Its runs, timed or not, include those on the perfect crystal, and the semilocal search for the defect's structures."]}}